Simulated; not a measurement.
{"formula": "HgAlSeBr", "space_group": "P3m1", "property": "electric field gradients and quadrupole couplings", "method": {"name": "r²SCAN+rVV10", "program": "dft", "known_error": "These runs use's own PAW data, which differ from the ground state's."}, "notes": ["The gradients are for atoms at rest. Vzz is the tensor's principal value of largest size. A coupling is the size of eQVzz/h, for the isotope's tabulated quadrupole moment Q (Stone, IAEA, INDC(NDS)-0833, 2021).", "Spin–orbit coupling is left out, which can move the gradients at and beside Hg. In our tests it moved some heavy elements' by next to nothing, and Bi's in Bi₂Se₃ by over half.", "We haven't compared a gradient at Hg with measurement, so the known error doesn't cover it.", "The remaining notes are on the crystal's structure and ground state.", "The gap in r²SCAN+rVV10 is typically 20 to 30% too narrow, by our tests."], "caution": "The crystal's structure or ground state is in some doubt; see the notes after the results.", "structure": {"cell": {"a": 3.77, "c": 9.434}, "sites": [["Hg", "1a", 0, 0, 0], ["Al", "1b", "1/3", "2/3", 0.4476], ["Se", "1c", "2/3", "1/3", 0.3322], ["Br", "1b", "1/3", "2/3", 0.6849]], "relaxed_in": "r²SCAN+rVV10", "starting_structure": "a calculated one from the Alexandria database"}, "values": {"sites": {"Hg": {"Vzz_1e21_V_per_m2": 2.03, "asymmetry": 0.0, "Vzz_axis": "along c", "isotope": "201Hg", "quadrupole_coupling_size_MHz": 19.0, "highest_NQR_line_MHz": 9.48}, "Al": {"Vzz_1e21_V_per_m2": -1.91, "asymmetry": 0.0, "isotope": "27Al", "quadrupole_coupling_size_MHz": 6.76, "highest_NQR_line_MHz": 2.03}, "Se": {"Vzz_1e21_V_per_m2": -11.2, "asymmetry": 0.0}, "Br": {"Vzz_1e21_V_per_m2": 33.9, "asymmetry": 0.0, "isotope": "79Br", "quadrupole_coupling_size_MHz": 253, "highest_NQR_line_MHz": 127}}}, "ground_state": {"method": "r²SCAN+rVV10", "program": "dft", "energy_above_hull_meV_per_atom": 73, "magnetic_order": "none"}, "notes_on_the_results": {"notes": ["The remaining notes are on the crystal's structure and ground state.", "The crystal's relaxation moved far from the starting structure.", "The crystal's relaxation began in space group Cm with 4 atoms in the primitive cell, and ended within 0.03 Å of the higher symmetry of space group P3m1."]}, "run_times": {"this_property": ["r²SCAN+rVV10 single point with electric field gradients (4 atoms, 336 k-points): 32 s on 4 vCPUs (Intel Xeon)."]}}